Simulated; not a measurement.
{"series": "The cleavage of AlB2-type crystals on (0 0 0 1)", "what_changes": "the crystal", "about": "These values are gathered from the members' own records, and the series may have further members that aren't given here. A pair of members is compared in the methods that have both. The methods disagree on it if two put it in opposite orders, each by more than any stated margin, and it's otherwise too close to tell if one is within that margin. Signs are counted likewise. A percentage is null where the mean size is within the margin. Agreement between methods doesn't show that they're right.", "quantities": [{"quantity": "the lowest relaxed work of separation, in J/m²", "methods_and_checks": ["The work of separation is the energy to part the crystal at a cut, per unit area, and so is the sum of the two new faces' energies. The rigid one moves the two sides apart with no atom relaxed, and the traction is its slope with the opening. r²SCAN relaxed a member in VASP 6.6.1 (a patched build), and any other functional is a single point on its structures, strained to its own lattice but for HSE06 and r²SCAN+rVV10. The main method missed its check against published measurements, most of them taken from abstracts or at second hand: Griffith's toughness was off by 64% (1.3 MPa√m) at the median of 12 measured planes of metallic crystals, and too low in 9, as plastic flow adds to the real one, and the order was right in 60% of the pairs whose measurements differ by over 30%. The plane of lowest toughness was one that is seen to cleave most readily in 36 of 47 crystals."], "members": [{"member": "TiB2", "note": "r²SCAN gave the host's atoms at the faces moments of up to 0.59 μB, though the crystal isn't a magnet. It tends to overstate metals' magnetism.", "r2SCAN": 8.54, "PBEsol": 9.04, "RPBE": 7.74, "r2SCAN+rVV10": 9.12}, {"member": "ZrB2", "note": "From either of two starts, a single point for PBEsol's value kept under half the moments of the state that it repeats, so it may be another magnetic state's. r²SCAN gave the host's atoms at the faces moments of up to 0.37 μB, though the crystal isn't a magnet. It tends to overstate metals' magnetism.", "r2SCAN": 8.01, "PBEsol": 8.38, "RPBE": 7.35, "r2SCAN+rVV10": 8.55}, {"member": "HfB2", "note": "From either of two starts, a single point for PBEsol's value kept under half the moments of the state that it repeats, so it may be another magnetic state's. From either of two starts, a single point for RPBE's value kept under half the moments of the state that it repeats, so it may be another magnetic state's. r²SCAN gave the host's atoms at the faces moments of up to 0.52 μB, though the crystal isn't a magnet. It tends to overstate metals' magnetism.", "r2SCAN": 8.26, "PBEsol": 8.45, "RPBE": 7.29, "r2SCAN+rVV10": 8.85}], "agreement": {"margin": 0.03, "all methods": {"on_each_member's_sign": {"agree": 3, "disagree": 0}, "on_each_pair's_order": {"agree": 2, "disagree": 1}}, "PBEsol against r2SCAN": {"on_each_member's_sign": {"agree": 3, "disagree": 0}, "on_each_pair's_order": {"agree": 3, "disagree": 0}, "mean_difference": 0.353, "mean_absolute_difference_as_percent_of_the_mean_size": 4.3, "mean_absolute_difference_in_changes_between_members_as_percent_of_their_mean_size": 58.5}, "RPBE against r2SCAN": {"on_each_member's_sign": {"agree": 3, "disagree": 0}, "on_each_pair's_order": {"agree": 2, "disagree": 1}, "mean_difference": -0.81, "mean_absolute_difference_as_percent_of_the_mean_size": 9.8, "mean_absolute_difference_in_changes_between_members_as_percent_of_their_mean_size": 58.5}, "r2SCAN+rVV10 against r2SCAN": {"on_each_member's_sign": {"agree": 3, "disagree": 0}, "on_each_pair's_order": {"agree": 3, "disagree": 0}, "mean_difference": 0.57, "mean_absolute_difference_as_percent_of_the_mean_size": 6.9, "mean_absolute_difference_in_changes_between_members_as_percent_of_their_mean_size": 9.4}}}, {"quantity": "the rigid work of separation, in J/m²", "methods_and_checks": ["The work of separation is the energy to part the crystal at a cut, per unit area, and so is the sum of the two new faces' energies. The rigid one moves the two sides apart with no atom relaxed, and the traction is its slope with the opening. r²SCAN relaxed a member in VASP 6.6.1 (a patched build), and any other functional is a single point on its structures, strained to its own lattice but for HSE06 and r²SCAN+rVV10. The main method missed its check against published measurements, most of them taken from abstracts or at second hand: Griffith's toughness was off by 64% (1.3 MPa√m) at the median of 12 measured planes of metallic crystals, and too low in 9, as plastic flow adds to the real one, and the order was right in 60% of the pairs whose measurements differ by over 30%. The plane of lowest toughness was one that is seen to cleave most readily in 36 of 47 crystals."], "members": [{"member": "TiB2", "note": "r²SCAN gave the host's atoms at the faces moments of up to 0.59 μB, though the crystal isn't a magnet. It tends to overstate metals' magnetism.", "r2SCAN": 8.75, "PBEsol": 9.22, "RPBE": 7.91, "r2SCAN+rVV10": 9.32}, {"member": "ZrB2", "note": "From either of two starts, a single point for PBEsol's value kept under half the moments of the state that it repeats, so it may be another magnetic state's. r²SCAN gave the host's atoms at the faces moments of up to 0.37 μB, though the crystal isn't a magnet. It tends to overstate metals' magnetism.", "r2SCAN": 8.25, "PBEsol": 8.59, "RPBE": 7.53, "r2SCAN+rVV10": 8.76}, {"member": "HfB2", "note": "From either of two starts, a single point for PBEsol's value kept under half the moments of the state that it repeats, so it may be another magnetic state's. From either of two starts, a single point for RPBE's value kept under half the moments of the state that it repeats, so it may be another magnetic state's. r²SCAN gave the host's atoms at the faces moments of up to 0.52 μB, though the crystal isn't a magnet. It tends to overstate metals' magnetism.", "r2SCAN": 8.48, "PBEsol": 8.63, "RPBE": 7.46, "r2SCAN+rVV10": 9.06}], "agreement": {"margin": 0.03, "all methods": {"on_each_member's_sign": {"agree": 3, "disagree": 0}, "on_each_pair's_order": {"agree": 2, "disagree": 1}}, "PBEsol against r2SCAN": {"on_each_member's_sign": {"agree": 3, "disagree": 0}, "on_each_pair's_order": {"agree": 3, "disagree": 0}, "mean_difference": 0.32, "mean_absolute_difference_as_percent_of_the_mean_size": 3.8, "mean_absolute_difference_in_changes_between_members_as_percent_of_their_mean_size": 64.0}, "RPBE against r2SCAN": {"on_each_member's_sign": {"agree": 3, "disagree": 0}, "on_each_pair's_order": {"agree": 2, "disagree": 1}, "mean_difference": -0.86, "mean_absolute_difference_as_percent_of_the_mean_size": 10.1, "mean_absolute_difference_in_changes_between_members_as_percent_of_their_mean_size": 60.0}, "r2SCAN+rVV10 against r2SCAN": {"on_each_member's_sign": {"agree": 3, "disagree": 0}, "on_each_pair's_order": {"agree": 3, "disagree": 0}, "mean_difference": 0.553, "mean_absolute_difference_as_percent_of_the_mean_size": 6.5, "mean_absolute_difference_in_changes_between_members_as_percent_of_their_mean_size": 14.0}}}, {"quantity": "the peak of the rigid traction, in GPa", "methods_and_checks": ["The work of separation is the energy to part the crystal at a cut, per unit area, and so is the sum of the two new faces' energies. The rigid one moves the two sides apart with no atom relaxed, and the traction is its slope with the opening. r²SCAN relaxed a member in VASP 6.6.1 (a patched build), and any other functional is a single point on its structures, strained to its own lattice but for HSE06 and r²SCAN+rVV10. The main method missed its check against published measurements, most of them taken from abstracts or at second hand: Griffith's toughness was off by 64% (1.3 MPa√m) at the median of 12 measured planes of metallic crystals, and too low in 9, as plastic flow adds to the real one, and the order was right in 60% of the pairs whose measurements differ by over 30%. The plane of lowest toughness was one that is seen to cleave most readily in 36 of 47 crystals."], "members": [{"member": "TiB2", "note": "r²SCAN gave the host's atoms at the faces moments of up to 0.59 μB, though the crystal isn't a magnet. It tends to overstate metals' magnetism.", "r2SCAN": 53.7, "PBEsol": 54.9, "RPBE": 48.7, "r2SCAN+rVV10": 54.9}, {"member": "ZrB2", "note": "From either of two starts, a single point for PBEsol's value kept under half the moments of the state that it repeats, so it may be another magnetic state's. r²SCAN gave the host's atoms at the faces moments of up to 0.37 μB, though the crystal isn't a magnet. It tends to overstate metals' magnetism.", "r2SCAN": 48.3, "PBEsol": 49.6, "RPBE": 44.2, "r2SCAN+rVV10": 49.4}, {"member": "HfB2", "note": "From either of two starts, a single point for PBEsol's value kept under half the moments of the state that it repeats, so it may be another magnetic state's. From either of two starts, a single point for RPBE's value kept under half the moments of the state that it repeats, so it may be another magnetic state's. r²SCAN gave the host's atoms at the faces moments of up to 0.52 μB, though the crystal isn't a magnet. It tends to overstate metals' magnetism.", "r2SCAN": 52.1, "PBEsol": 52.9, "RPBE": 47.0, "r2SCAN+rVV10": 53.4}], "agreement": {"margin": 0.3, "all methods": {"on_each_member's_sign": {"agree": 3, "disagree": 0}, "on_each_pair's_order": {"agree": 3, "disagree": 0}}, "PBEsol against r2SCAN": {"on_each_member's_sign": {"agree": 3, "disagree": 0}, "on_each_pair's_order": {"agree": 3, "disagree": 0}, "mean_difference": 1.1, "mean_absolute_difference_as_percent_of_the_mean_size": 2.1, "mean_absolute_difference_in_changes_between_members_as_percent_of_their_mean_size": 9.3}, "RPBE against r2SCAN": {"on_each_member's_sign": {"agree": 3, "disagree": 0}, "on_each_pair's_order": {"agree": 3, "disagree": 0}, "mean_difference": -4.73, "mean_absolute_difference_as_percent_of_the_mean_size": 9.2, "mean_absolute_difference_in_changes_between_members_as_percent_of_their_mean_size": 18.5}, "r2SCAN+rVV10 against r2SCAN": {"on_each_member's_sign": {"agree": 3, "disagree": 0}, "on_each_pair's_order": {"agree": 3, "disagree": 0}, "mean_difference": 1.2, "mean_absolute_difference_as_percent_of_the_mean_size": 2.3, "mean_absolute_difference_in_changes_between_members_as_percent_of_their_mean_size": 3.7}}}, {"quantity": "Griffith's toughness at its least, in MPa√m", "methods_and_checks": ["The work of separation is the energy to part the crystal at a cut, per unit area, and so is the sum of the two new faces' energies. The rigid one moves the two sides apart with no atom relaxed, and the traction is its slope with the opening. r²SCAN relaxed a member in VASP 6.6.1 (a patched build), and any other functional is a single point on its structures, strained to its own lattice but for HSE06 and r²SCAN+rVV10. The main method missed its check against published measurements, most of them taken from abstracts or at second hand: Griffith's toughness was off by 64% (1.3 MPa√m) at the median of 12 measured planes of metallic crystals, and too low in 9, as plastic flow adds to the real one, and the order was right in 60% of the pairs whose measurements differ by over 30%. The plane of lowest toughness was one that is seen to cleave most readily in 36 of 47 crystals."], "members": [{"member": "TiB2", "note": "r²SCAN gave the host's atoms at the faces moments of up to 0.59 μB, though the crystal isn't a magnet. It tends to overstate metals' magnetism.", "r2SCAN": 2.1}, {"member": "ZrB2", "note": "From either of two starts, a single point for PBEsol's value kept under half the moments of the state that it repeats, so it may be another magnetic state's. r²SCAN gave the host's atoms at the faces moments of up to 0.37 μB, though the crystal isn't a magnet. It tends to overstate metals' magnetism.", "r2SCAN": 1.97}, {"member": "HfB2", "note": "From either of two starts, a single point for PBEsol's value kept under half the moments of the state that it repeats, so it may be another magnetic state's. From either of two starts, a single point for RPBE's value kept under half the moments of the state that it repeats, so it may be another magnetic state's. r²SCAN gave the host's atoms at the faces moments of up to 0.52 μB, though the crystal isn't a magnet. It tends to overstate metals' magnetism.", "r2SCAN": 2.06}]}]}